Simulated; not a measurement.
{"formula": "ScMgPt2", "space_group": "Fm-3m", "property": "relaxed structure and formation energy", "method": {"name": "r²SCAN", "program": "our DFT code", "known_error": "On alloys and other crystals with few anions or none in our tests, it missed measured formation enthalpies by 0.05 eV per atom and volumes by 1.5% on average. Its competing phases and elements may have used any of our builds. Put on one zero, their energies agreed within 0.13 meV per atom in nine of ten, but about one magnetic run in fifty ended in another state."}, "notes": ["A learned potential took the relaxation's first steps, and DFT finished it. No distortion of lower symmetry was looked for, except any that an order of spins or orbitals brings, so the crystal may be unstable against one.", "The values with spin–orbit coupling rest on a further run, with no atom moved. All the others leave it out. In our tests on six compounds, our DFT code and VASP differed by 0.01 eV per atom on average in the coupling's effect on the formation energy.", "The hull is built from a list of measured and predicted phases of these elements, in the same method. Most of those were relaxed by a learned potential and then loosely by DFT, which in a few left the potential's cell as it was.", "In our tests the cohesive energies of 22 transition metals missed by 0.4 eV per atom on average, and a compound carries its elements' errors in proportion.", "The states at the Fermi level are averaged over about 0.1 eV.", "The formation energy is relative to hcp Sc (ferromagnetic in r²SCAN, unlike the real metal; the moments lower that metal by about 40 meV per Sc atom), hcp Mg and fcc Pt.", "The relaxed crystal is itself among the listed phases, one from the Materials Project."], "caution": "Some of these results are doubtful; see the notes after them.", "values": {"formation_energy_eV_per_atom": -1.127, "energy_above_hull_meV_per_atom": 13, "cohesive_energy_eV_per_atom": 5.4, "band_gap_eV": 0.0, "states_at_fermi_level_per_eV_per_atom": 0.48, "unenhanced_sommerfeld_coefficient_mJ_per_K2_per_mol_of_atoms": 1.13, "density_g_per_cm3": 11.45, "volume_Å3_per_atom": 16.65, "magnetic_order": "none", "formation_energy_with_spin_orbit_eV_per_atom": -1.093, "band_gap_with_spin_orbit_eV": 0.0, "states_at_fermi_level_with_spin_orbit_per_eV_per_atom": 0.51, "dimensions_of_bonding": 3, "is_polar": false, "nearest_neighbours_Å": {"Mg–Pt": 2.79, "Sc–Pt": 2.79}, "neighbours": {"Sc": "8 Pt at 2.79 Å and 6 Mg at 3.22 Å", "Mg": "8 Pt at 2.79 Å and 6 Sc at 3.22 Å", "Pt": "4 Mg at 2.79 Å, 4 Sc at 2.79 Å and 6 Pt at 3.22 Å"}, "lowest_mixture_of_other_formulas": [{"formula": "Sc2MgPt3", "space_group": "P4/mmm", "share_of_atoms": 0.5, "formation_energy_eV_per_atom": -1.188, "structure_is_from": "Alexandria"}, {"formula": "ScMg2Pt3", "space_group": "P4/mmm", "share_of_atoms": 0.5, "formation_energy_eV_per_atom": -1.057, "structure_is_from": "OQMD"}], "energy_above_that_mixture_meV_per_atom": -5}, "structure": {"cell": {"a": 6.435}, "sites": [["Sc", "4a", 0, 0, 0], ["Mg", "4b", 0.5, 0.5, 0.5], ["Pt", "8c", 0.25, 0.25, 0.25]], "relaxed_in": "r²SCAN", "before_relaxation": {"source": "a calculated one from the Open Quantum Materials Database", "space_group": "Fm-3m", "cell": {"a": 6.449}, "sites": [["Sc", "4a", 0, 0, 0], ["Mg", "4b", 0.5, 0.5, 0.5], ["Pt", "8c", 0.25, 0.25, 0.25]]}}, "notes_on_the_results": {"notes": ["The crystal lies 13 meV per atom above another structure of this formula, one from OQMD in space group P4/mmm. That structure has a formation energy of −1.140 eV per atom and 16.6 Å³ per atom, and is listed with 4 atoms in its primitive cell. On its own mesh of k-points, that structure's gap is zero in r²SCAN.", "No lower state came from starting with parallel spins."]}, "run_times": {"relaxation_and_ground_state": ["The learned potential PET-MAD, first guess at the structure, which DFT may not use (4 atoms): 10 s on 4 vCPUs (AMD EPYC).", "Our DFT code, r²SCAN single point, 4 runs (4 atoms): from 4 s (8×8×8 k-mesh, light settings) to 6 s (8×8×8 k-mesh, spin-polarised, light settings) on 4 vCPUs (AMD EPYC), summing to 21 s.", "Our DFT code, r²SCAN relaxation, 2 runs (4 atoms): 5 s (8×8×8 k-mesh, 2 steps) and 14 s (15×15×15 k-mesh, 4 steps) on 4 vCPUs (AMD EPYC).", "Our DFT code, r²SCAN single point with band energies (4 atoms, 9×9×9 k-mesh, bands at 132 k-points): 7 s on 4 vCPUs (AMD EPYC).", "Our DFT code, r²SCAN single point with density of states (4 atoms, 13×13×13 k-mesh): 8 s on 4 vCPUs (AMD EPYC).", "Our DFT code, r²SCAN+SOC single point with density of states (4 atoms, 13×13×13 k-mesh): 13 s on 16 vCPUs (AMD EPYC).", "Together these used 7.8 vCPU-minutes."]}}